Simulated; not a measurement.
{"formula": "CdTe", "space_group": "F-43m", "property": "the gap's shift by zero-point motion and by warming, and its slope", "method": {"name": "the gap with temperature, starting from the crystal as relaxed in r²SCAN+rVV10", "program": "VASP 6.6.1; our DFT code; the learned potential PET-OMAD; the learned potential PET-MAD", "settings": {"functional": "r2SCAN"}, "run_in": "r²SCAN", "by_quantity": ["band gap: r²SCAN+rVV10's gap plus its shift to 300 K, by r²SCAN's harmonic phonons, and in part a learned potential's expansion of a structure that it relaxed and DFT didn't", "slope of the gap with temperature, zero-point shift of the gap: r²SCAN's harmonic phonons, and in part a learned potential's expansion of a structure that it relaxed and DFT didn't"], "in_general": "Second-order perturbation theory (Allen, Heine and Cardona, non-adiabatic) shifts the ground state's band edges by PBEsol's or r²SCAN's harmonic phonons, corrected for long polar waves. Thermal expansion comes from a learned potential, which relaxes the crystal itself, and its effect from the ground state's method. Anharmonicity, spin–orbit coupling and excitons are omitted. PBE's zero-point shifts mostly lie within 25% of measured ones (Miglio and others, 2020), and slopes are usually too gentle. A run that names no functional takes r²SCAN where the tool allows that for the crystal, and otherwise PBEsol. In our tests on 15 crystals, r²SCAN's zero-point shifts were 40% over measured ones at the median. PBEsol's shifts are ABINIT's or Quantum ESPRESSO 7.5's, with our own pseudopotentials. r²SCAN's are VASP's, from displaced supercells. Our scripts join the sums and work out α, the expansion, supercells' force constants and, outside ABINIT, the longest waves."}, "structure": {"cell": {"a": 6.52}, "sites": [["Cd", "4a", 0, 0, 0], ["Te", "4c", 0.25, 0.25, 0.25]], "relaxed_in": "r²SCAN+rVV10", "starting_structure": "a measured one from the Crystallography Open Database"}, "values": {"zero-point_shift_of_the_gap_with_r²SCAN's_phonons_in_meV": -44, "shift_of_the_gap_at_300_K_from_the_static_crystal's_with_r²SCAN's_phonons_in_meV": -139, "change_of_the_gap_with_temperature_near_300_K_with_r²SCAN's_phonons_in_meV/K": -0.392, "change_of_the_gap_with_temperature_near_300_K_at_a_fixed_lattice_with_r²SCAN's_phonons_in_meV/K": -0.33, "zero-point_shift_of_the_gap_at_a_fixed_lattice_with_r²SCAN's_phonons_in_meV": -34, "shift_of_the_gap_at_300_K_at_a_fixed_lattice_with_r²SCAN's_phonons_in_meV": -118, "band_gap_at_300_K_with_r²SCAN's_phonons_in_eV": 1.04, "Fröhlich_coupling_α_of_the_more_strongly_coupled_carrier_with_r²SCAN's_phonons": 0.7}, "notes_on_the_results": {"notes": ["The gap with temperature, by the non-adiabatic theory of Allen, Heine and Cardona in VASP, with r²SCAN's electrons and harmonic phonons in the ground state's own cell. Between the ground state's band edges this calculation has a gap of 1.20 eV.", "At a fixed lattice, zero-point motion moves the valence edge (at Γ) by +21 meV and the conduction edge (at Γ) by −13, and so the gap by −34. At 300 K these are +67, −51 and −118 meV.", "For comparison, the long-range field of polar phonons alone would bind a hole by 15 meV (α = 0.72, with ⟨√m⟩² = 0.54 electron masses), and an electron by 6 meV (α = 0.3, with ⟨√m⟩² = 0.093 electron masses). That is Fröhlich's αħω, with ε∞ = 7.5, ε₀ = 10.5 and a mean polar phonon of 21 meV. The Born charges and ε∞ are by perturbation theory in our DFT code, with r²SCAN.", "The phonons' mean energy is 13 meV. The atoms' root mean square displacements along one axis at 0 and 300 K are, in pm: Cd 5.0 and 17.0; Te 4.4 and 14.9.", "The thermal expansion is by the quasi-harmonic approximation to first order, in the learned potential PET-OMAD, on a structure that the potential relaxed and DFT didn't. Put on the ground state's own cell, it changes the volume by +0.31% at 0 K and +0.66% at 300 K. In r²SCAN+rVV10 that moves the gap by −10 and −21 meV, with a slope of −0.062 meV/K near 300 K. A second learned potential, PET-MAD, gives its own expansion, likewise of a structure that it relaxed, by which the gap in r²SCAN+rVV10 moves by −9 and −19 meV, with a slope of −0.055 meV/K. Such potentials' expansions are typically 10 to 20% off measurement.", "In all, the gap lies −44 meV from the static crystal's at 0 K, and −139 meV at 300 K. Near 300 K it changes by −0.392 meV/K: −0.330 by vibrations and −0.062 by expansion. With r²SCAN+rVV10's static gap of 1.17 eV, that leaves 1.04 eV at 300 K.", "The phonons were calculated in one supercell, of 54 atoms and with one wave vector for its electrons, and interpolated to a mesh of 24×24×24, with a correction for longer polar waves. Halving that mesh moves the shifts at 0 and 300 K by 10 and 2 meV, and the slope by 0.03 meV/K. The interpolation has the atoms' dipoles but not their quadrupoles, which overstates the piezoelectric coupling to sound, and can steepen the gap's fall by a few hundredths of a meV/K. Spin–orbit coupling is left out, which with Te can change an edge and its shift."], "on_the_method": {"caveats": ["A second learned potential, PET-MAD, gives its own expansion, likewise of a structure that it relaxed, by which the gap in r²SCAN+rVV10 moves by −9 and −19 meV, with a slope of −0.055 meV/K. Such potentials' expansions are typically 10 to 20% off measurement."]}}, "run_times": {"this_calculation": ["Our DFT code, r²SCAN single point (2 atoms, 7×7×7 k-mesh): 2 s on 4 vCPUs (Intel Xeon).", "Our DFT code, r²SCAN DFPT permittivity and Born charges with their ground state (2 atoms, 7×7×7 k-mesh, 10×10×10 non-uniform k-mesh for the field's response in a reduced basis): 59 s on 4 vCPUs (Intel Xeon).", "The learned potential PET-OMAD, relaxation, and quasi-harmonic phonons in supercells (2-atom unit cell): 19 s on 4 vCPUs (AMD EPYC).", "Our DFT code, r²SCAN+rVV10 single point, 7 runs (2 atoms, 8×8×8 k-mesh): 2 to 5 s each on 4 vCPUs, summing to 25 s.", "Our DFT code, r²SCAN+rVV10 single point with band energies, 7 runs (2 atoms, 5×5×5 k-mesh, bands at 32 k-points): 2 to 4 s each on 4 vCPUs, summing to 24 s.", "The learned potential PET-MAD, relaxation, and quasi-harmonic phonons in supercells (2-atom unit cell): 26 s on 4 vCPUs (AMD EPYC)."]}}